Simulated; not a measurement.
{"formula": "MoNiB", "space_group": "P2_1/m", "property": "orbital make-up of the electronic states", "method": {"name": "r²SCAN, with Löwdin's projections of the states", "program": "our DFT code", "known_error": "In our tests on 61 crystals, our DFT code and VASP agreed within 0.05 eV on a centre and 1 point on a share nine times in ten, but another choice of orbitals often changes a share by 10 to 60% of itself, and typically moves a centre by 0.1 eV, or by 0.3 for an early metal's d and 0.7 for a metal's p."}, "notes": ["Our DFT code projects the states on free atoms' orbitals, made orthogonal by Löwdin's method, and our own script averages over energy, so counts and shares are approximate.", "A shell's centre is the mean energy of the middle 80% of its filled states, over all its element's atoms, and its marks are the means around their 10% and 90% points. Its count includes its share of the bonds, so a formally empty shell has one too.", "Energies are from the Fermi level, and states are counted down to −12 eV, or −17 for Mo 4d and B 2p. A shell may have gaps between its marks, so its centre is a mean and needn't be a level. Weight in a distant band can pull a mark far out, and the centre too.", "Densities of states are of both spins, and are converged to about 5%, except beside narrow peaks and in dips. Those at the Fermi level are averaged over about 0.1 eV, so beside a steep edge they take in its tail.", "The rest of the states lies in shells that aren't named, such as most elements' outer s, or in no orbital, as between the atoms. Most metals' empty p shells aren't projected on, so their neighbours' counts and shares take in part of that weight."], "caution": "The crystal's structure or ground state is in some doubt; see the notes after the results.", "values": {"filled_shells": {"Mo 4d": {"electrons_per_atom": 5.2, "centre_eV": -3.43, "lower_mark_eV": -7.1, "upper_mark_eV": -0.7}, "Ni 3d": {"electrons_per_atom": 8.7, "centre_eV": -2.91, "lower_mark_eV": -5.0, "upper_mark_eV": -1.1}, "B 2p": {"electrons_per_atom": 2.7, "centre_eV": -4.38, "lower_mark_eV": -6.7, "upper_mark_eV": -1.7}}, "states_at_the_fermi_level_per_eV_per_atom": 0.61, "mean_states_per_eV_per_atom_in_ranges_from_the_fermi_level": {"−1.5 to 0 eV": 0.62, "−0.3 to 0 eV": 0.64, "0 to 0.3 eV": 0.59, "0 to 1.5 eV": 0.6}, "shares_at_the_fermi_level_percent": {"Mo 4d": 51, "Ni 3d": 37, "B 2p": 8, "the rest": 3}, "states_at_the_fermi_level_per_eV_per_atom_of_its_element": {"Mo 4d": 0.95, "Ni 3d": 0.69, "B 2p": 0.15}}, "structure": {"cell": {"a": 5.749, "b": 3.242, "c": 9.882, "beta": 90.23}, "sites": [["Mo", "2e", 0.0286, 0.25, 0.2118], ["Mo", "2e", 0.5299, 0.25, 0.1155], ["Mo", "2e", 0.6442, 0.25, 0.4223], ["Ni", "2e", 0.0075, 0.25, 0.5867], ["Ni", "2e", 0.1484, 0.25, 0.962], ["Ni", "2e", 0.6346, 0.25, 0.7003], ["B", "2e", 0.2302, 0.25, 0.4141], ["B", "2e", 0.2681, 0.25, 0.7483], ["B", "2e", 0.7683, 0.25, 0.911]], "relaxed_in": "r²SCAN", "starting_structure": "a calculated one from the Alexandria database"}, "ground_state": {"method": "r²SCAN", "program": "our DFT code", "energy_above_hull_meV_per_atom": 54, "magnetic_order": "none"}, "notes_on_the_results": {"notes": ["Within 1.5 eV of the Fermi level the density of states, per eV and atom and averaged over about 0.1 eV, is highest (0.90) at −1.30 eV. Within 1.5 eV of the Fermi level it is lowest (0.46) at −0.45 eV.", "The remaining notes are on the crystal's structure and ground state.", "Another structure of this formula, one built by analogy with a form of MoCoB, in space group Pnma, lies 39 meV per atom below the crystal."]}, "run_times": {"this_property": ["Our DFT code, r²SCAN single point with density of states (18 atoms, 264 k-points, 1,680-point k-mesh for the density of states): 1.7 min on 16 vCPUs (Intel Xeon)."]}}